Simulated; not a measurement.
{"formula": "PbGa2Br8", "space_group": "C2/m", "property": "spin–orbit splittings at the band edges", "method": {"name": "r²SCAN with spin–orbit coupling", "program": "dft", "known_error": "In our tests on 11 semiconductors with no atom heavier than tellurium, r²SCAN's split-off energies were typically 5% under the measured ones (in Carrier and Wei, arXiv:cond-mat/0403409), while its gaps are usually too narrow, and its spin splittings have had only one test against measurement (Sakano et al., arXiv:1205.3005)."}, "notes": ["The bands, and so the gap, were made self-consistent with spin–orbit coupling, with no atom moved.", "The crystal has an inversion, which with time reversal keeps every level twofold, so no band's spins are split.", "Coordinates of k are in the reciprocal axes of the conventional cell.", "The remaining notes are on the crystal's structure and ground state.", "Without spin–orbit coupling, the gap in r²SCAN+rVV10 of a halide of Tl or Pb is typically about 10% too narrow.", "With spin–orbit coupling a gap in r²SCAN+rVV10 is usually too narrow, so it needn't be nearer the real one than the gap without."], "structure": {"cell": {"a": 14.119, "b": 8.023, "c": 6.66, "beta": 96.64}, "sites": [["Pb", "2a", 0, 0, 0], ["Ga", "4i", 0.1855, 0, 0.6333], ["Br", "4i", 0.185, 0, 0.2792], ["Br", "4i", 0.3414, 0, 0.7748], ["Br", "8j", 0.0984, 0.2331, 0.7301]], "relaxed_in": "r²SCAN+rVV10", "starting_structure": "a calculated one, made by putting other elements into a structure from the Materials Project or the Crystallography Open Database and relaxing it with the learned potential PET-OMat"}, "values": {"r²SCAN_gap_without_the_coupling_eV": 3.52, "r²SCAN_gap_with_the_coupling_eV": 3.14, "valence_top_at": "near k = (0.65, 0.04, −0.14)", "conduction_bottom_at": "near k = (0.06, 0, −0.39)", "valence_spin_splitting_meV": 0, "valence_spin_splitting_coefficient_α_eV_Å": 0, "conduction_spin_splitting_meV": 0, "conduction_spin_splitting_coefficient_α_eV_Å": 0}, "ground_state": {"method": "r²SCAN+rVV10", "program": "dft", "energy_above_hull_meV_per_atom": 21, "magnetic_order": "none"}, "notes_on_the_results": {"notes": ["Without the coupling, neither edge is a threefold level that lies clear of the other bands, so no split-off energy is given.", "The remaining notes are on the crystal's structure and ground state.", "The crystal lies 21 meV per atom above another structure of this formula, one from Alexandria in space group C2/c."]}, "run_times": {"this_property": ["r²SCAN single point, 2 runs (11 atoms): 11 s (30 k-points) and 24 s (120 k-points) on 4 vCPUs (Intel Xeon).", "r²SCAN single point with band energies (11 atoms, 30 k-points, bands at 78 k-points): 12 s on 16 vCPUs (Intel Xeon).", "r²SCAN single point with band energies, 2 runs (11 atoms, 30 k-points): 16 s (bands at 15 k-points) and 31 s (bands at 38 k-points) on 4 vCPUs (Intel Xeon).", "r²SCAN+SOC single point with band energies (11 atoms, 30 k-points, with a search for the band edges over many further k-points): 29 s on 16 vCPUs (Intel Xeon).", "Together these used 16 vCPU-minutes."]}}